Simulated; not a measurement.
{"formula": "Sc2MoNi9", "space_group": "P4/mmm", "property": "electric field gradients and quadrupole couplings", "method": {"name": "r²SCAN", "program": "our DFT code", "known_error": "In our tests on 74 crystals, 83 quadrupole couplings of various elements lay typically 10% from the measured ones, and within 25% four times in five, though small ones can be far off."}, "notes": ["The gradients are for atoms at rest. Vzz is the tensor's principal value of largest size. A coupling is the size of eQVzz/h, for the isotope's tabulated quadrupole moment Q (Stone, IAEA, INDC(NDS)-0833, 2021). A site's number counts its element's sites in the structure's order.", "The gradient at Ni1, Ni2, Ni3 and Ni4 is less sure than the known error says. In our repeats of gradients over 0.3 × 10²¹ V/m² that passed our other checks, our DFT code's and VASP's sizes differed by over a quarter at 17 of 48 sites of Ni and 12 of 44 of Ir, against 4% of all others."], "caution": "Some of these results are doubtful; see the notes after them.", "values": {"sites": {"Sc": {"Vzz_1e21_V_per_m2": -0.08, "asymmetry": 0.0, "Vzz_axis": "along c", "isotope": "45Sc", "quadrupole_coupling_size_MHz": 0.449, "highest_NQR_line_MHz": 0.096}, "Mo": {"Vzz_1e21_V_per_m2": 2.16, "asymmetry": 0.0, "isotope": "95Mo", "quadrupole_coupling_size_MHz": 1.15, "highest_NQR_line_MHz": 0.345}, "Ni1": {"Vzz_1e21_V_per_m2": -2.77, "asymmetry": 0.0, "isotope": "61Ni", "quadrupole_coupling_size_MHz": 10.8, "highest_NQR_line_MHz": 5.42}, "Ni2": {"Vzz_1e21_V_per_m2": -3.94, "asymmetry": 0.32, "isotope": "61Ni", "quadrupole_coupling_size_MHz": 15.4, "highest_NQR_line_MHz": 7.84}, "Ni3": {"Vzz_1e21_V_per_m2": -3.6, "asymmetry": 0.0, "isotope": "61Ni", "quadrupole_coupling_size_MHz": 14.1, "highest_NQR_line_MHz": 7.04}, "Ni4": {"Vzz_1e21_V_per_m2": -3.25, "asymmetry": 0.38, "isotope": "61Ni", "quadrupole_coupling_size_MHz": 12.7, "highest_NQR_line_MHz": 6.52}}}, "structure": {"cell": {"a": 3.637, "c": 10.97}, "sites": [["Sc", "2g", 0, 0, 0.336], ["Mo", "1a", 0, 0, 0], ["Ni", "1c", 0.5, 0.5, 0], ["Ni", "2e", 0, 0.5, 0.5], ["Ni", "2h", 0.5, 0.5, 0.3277], ["Ni", "4i", 0, 0.5, 0.1569]], "relaxed_in": "r²SCAN", "starting_structure": "a calculated one from the Alexandria database"}, "ground_state": {"method": "r²SCAN", "program": "our DFT code", "energy_above_hull_meV_per_atom": 27, "magnetic_order": "none"}, "notes_on_the_results": {"notes": ["At Sc, a coarser mesh of k-points changes the gradient by 14%.", "At Mo, Ni1, Ni2, Ni3 and Ni4, a coarser mesh of k-points may change the gradient by up to a quarter, or by 0.04 × 10²¹ V/m² where it is small."]}, "run_times": {"this_property": ["Our DFT code, r²SCAN single point with electric field gradients (12 atoms, 1,296 k-points): 21 s on 16 vCPUs (AMD EPYC).", "Our DFT code, r²SCAN single point with electric field gradients (12 atoms, 588 k-points): 40 s on 4 vCPUs (AMD EPYC).", "Together these used 8.3 vCPU-minutes."]}}